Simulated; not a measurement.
{"formula": "ZnNi4O5", "space_group": "C2/m", "property": "lattice thermal conductivity", "of": {"temperature_K": 300}, "method": {"name": "the phonons' Boltzmann equation with three-phonon, four-phonon and isotope scattering but none by spins, and wave-like tunnelling between branches, on forces from r²SCAN+U", "program": "The DFT code, phono3py 4.13 and FourPhonon 1.3, with our own scripts for the force constants", "known_error": "In our test of r²SCAN near 300 K on 44 crystals that are bonded in three dimensions, it lay typically 13% above single crystals' measured values and 50% above polycrystals', and one in ten was off by a factor of 2. None of those was a metal or a magnet, or held hydrogen."}, "notes": ["The crystal is taken as perfectly ordered, and any mixing of its elements on one kind of site, as in a solid solution, would usually lower the conductivity, and greatly if their masses differ widely.", "The conductivity is a mean over directions, for the perfect lattice as it is at 0 K, whether or not that survives to this temperature.", "The force constants were fitted to the forces in 70 randomly displaced supercells, with Born charges found by perturbation theory with PBEsol+U, on the crystal as relaxed in that, with a U of 6.2 eV on Ni.", "The forces are those of the antiferromagnetic state that was calculated, at 0 K. Heat that the spins carry is left out, and so is their scattering of phonons. That scattering would lower the lattice's part, above all where the spins are disordered. In our test at 300 K, MnF₂, MnO and MnTe, and NiO and Fe₂O₃ with a U, came out at 0.7 to 1.4 times their measured conductivities, but Cr₂O₃ at 3.4 times.", "The strongest bonds set the cubic forces' share, which says little of a loosely held atom.", "The carriers' medians are weighted by the heat that each mode carries, and that of the free path needn't be the product of the other two. These medians follow whichever modes still carry the heat, so more scattering can raise them.", "Branches are counted from the lowest at each wavevector.", "The phonons' mesh has 1,050 wavevectors, and a listed mode's share of the heat is that of all its equivalent wavevectors together. The modes nearest Γ also stand for the longer waves that the mesh misses, so their shares, and those of the lowest frequencies, depend on the mesh.", "Tunnelling between branches is in the conductivity, and is left out of the shares of the heat and of the medians.", "The grains' walls are taken to scatter every phonon. The values by axis within one grain have the bulk crystal's tunnelling.", "An element's sites are numbered in the order in which the structure lists them.", "The heat capacity and the diffusivity too are the vibrations' alone.", "Wavevectors q are in the reciprocal axes of the conventional cell.", "The remaining notes are on the crystal's structure and ground state.", "In our tests on oxides of divalent Mn or Ni, the gap in r²SCAN with a U was mostly too narrow, by up to 1.8 eV.", "r²SCAN+U can choose the wrong magnetic order, or give one to a crystal that really has none."], "structure": {"cell": {"a": 9.851, "b": 2.973, "c": 7.268, "beta": 119.47}, "sites": [["Zn", "2a", 0, 0, 0], ["Ni", "4i", 0.2002, 0, 0.799], ["Ni", "4i", 0.4003, 0, 0.5996], ["O", "2c", 0, 0, 0.5], ["O", "4i", 0.2009, 0, 0.3021], ["O", "4i", 0.3989, 0, 0.1023]], "relaxed_in": "r²SCAN+U (U = 2.4 eV on Ni)", "starting_structure": "a calculated one from the Materials Project"}, "values": {"conductivity_W_per_m_K": 19, "conductivity_by_axis_W_per_m_K": {"a": 19, "b": 23, "c": 19}, "principal_conductivities_W_per_m_K": [15, 20, 23], "isotopically_pure_conductivity_W_per_m_K": 20, "conductivity_in_100_nm_grains_W_per_m_K": 9.8, "conductivity_by_axis_within_one_100_nm_grain_W_per_m_K": {"a": 9.4, "b": 11, "c": 9.2}, "frequency_below_which_heat_is_carried_in_100_nm_grains_cm-1": {"50%": 119, "90%": 281}, "percent_of_heat_by_the_lowest_three_branches_in_100_nm_grains": 60, "lattice_thermal_diffusivity_mm2_per_s": 5.3, "isochoric_heat_capacity_MJ_per_m3_K": 3.66, "heat_carriers": {"median_free_path_nm": 120, "median_speed_km_per_s": 3.6, "median_lifetime_ps": 29, "percent_of_heat_capacity_that_carries_half_the_heat": 0.44}, "frequency_below_which_heat_is_carried_cm-1": {"50%": 76, "90%": 229}, "percent_of_heat_by_frequency_cm-1": {"0 to 50": 26, "50 to 100": 38, "100 to 150": 17, "150 to 200": 5, "200 to 250": 6, "250 to 300": 4, "over 300": 4}, "percent_of_heat_by_branch": {"1": 45, "2": 15, "3": 20, "4": 2, "5": 2, "6": 1, "7 to 30": 16}, "modes_that_carry_the_most_heat": [{"branch": 1, "at": "q = (0, 1/15, 0)", "equivalent_wavevectors": 2, "frequency_cm-1": 28, "speed_km_per_s": 3.7, "lifetime_ps": 540, "percent_of_heat": 6.4}, {"branch": 1, "at": "q = (1/5, 1/15, −1/7)", "equivalent_wavevectors": 4, "frequency_cm-1": 39, "speed_km_per_s": 3.6, "lifetime_ps": 280, "percent_of_heat": 5.1}, {"branch": 1, "at": "q = (1/5, 0, −1/7)", "equivalent_wavevectors": 2, "frequency_cm-1": 28, "speed_km_per_s": 3.7, "lifetime_ps": 370, "percent_of_heat": 4.1}, {"branch": 2, "at": "q = (1/5, 1/15, −1/7)", "equivalent_wavevectors": 4, "frequency_cm-1": 39, "speed_km_per_s": 3.6, "lifetime_ps": 210, "percent_of_heat": 3.8}, {"branch": 3, "at": "q = (0, 1/15, 0)", "equivalent_wavevectors": 2, "frequency_cm-1": 52, "speed_km_per_s": 6.9, "lifetime_ps": 49, "percent_of_heat": 2.1}, {"branch": 3, "at": "q = (1/5, 0, −1/7)", "equivalent_wavevectors": 2, "frequency_cm-1": 54, "speed_km_per_s": 6.9, "lifetime_ps": 52, "percent_of_heat": 2.0}, {"branch": 3, "at": "q = (0, 1/15, 1/7)", "equivalent_wavevectors": 4, "frequency_cm-1": 74, "speed_km_per_s": 6.8, "lifetime_ps": 30, "percent_of_heat": 2.0}, {"branch": 3, "at": "q = (1/5, 0, 0)", "equivalent_wavevectors": 2, "frequency_cm-1": 54, "speed_km_per_s": 6.9, "lifetime_ps": 43, "percent_of_heat": 1.7}], "heat_capacity_weighted_anharmonic_linewidth_percent_of_frequency": 2.1, "cubic_forces_at_classical_thermal_displacements_percent_of_harmonic": 17, "four_phonon_percent_of_heat_carrying_phonons_scattering": 8, "tunnelling_percent_of_conductivity": 3}, "ground_state": {"method": "r²SCAN+U", "program": "dft", "energy_above_hull_meV_per_atom": 25, "magnetic_order": "antiferromagnetic"}, "notes_on_the_results": {"notes": ["The direction of the lowest principal value lies 29° from the normal to b and c.", "The conductivity would be 9% higher without four-phonon scattering, and unchanged in the relaxation-time approximation.", "Our own correction for the longest sound waves, which phono3py's mesh samples poorly, gives 14% of the conductivity.", "Tunnelling isn't calculated again for the mean values without four-phonon scattering, with one isotope of each element and in grains, but is held at 0.62 W/(m K).", "By the fitted force constants, the lowest optical mode at Γ is 139 cm⁻¹, moving the atoms mostly along b, with 75% of its kinetic energy on Zn and 20% on Ni (19% on Ni2); and the lowest mode of the waves that double the cell, at q = (0, 0, 1/2), is 91 cm⁻¹, moving the atoms mostly along b, with 50% of its kinetic energy on Zn, 35% on Ni (31% on Ni1) and 14% on O (11% on O3).", "A separate calculation of its harmonic spectrum, by frozen waves, found no imaginary mode at its own wavevectors."]}, "run_times": {"this_property": ["Drawing of randomly displaced supercells: 3 s on 4 vCPUs (Intel Xeon).", "r²SCAN+U single point, 74 runs (spin-polarised): from 18 s (80 atoms, 4 k-points) to 86 s (100 atoms, 10 k-points) on 16 vCPUs (AMD EPYC), summing to 50 min.", "PBEsol+U single point (20 atoms, 60 k-points, spin-polarised): 14 s on 4 vCPUs (AMD EPYC).", "PBEsol+U single point (20 atoms, 225 k-points, spin-polarised): 11 s on 16 vCPUs (AMD EPYC).", "PBEsol+U relaxation (20 atoms, 60 k-points, spin-polarised, 5 steps): 14 s on 16 vCPUs (AMD EPYC).", "PBEsol+U single point with band energies, 2 runs (20 atoms, 225 k-points, spin-polarised): 12 s (bands at 22 k-points) and 26 s (bands at 159 k-points) on 16 vCPUs (AMD EPYC).", "PBEsol+U DFPT permittivity and Born charges with their ground state (20 atoms, 96 k-points, 864-point k-mesh for the field's response in a reduced basis, spin-polarised): 14 min on 32 vCPUs (Intel Xeon).", "phono3py and FourPhonon, phonon Boltzmann transport with three-phonon scattering and randomly sampled four-phonon processes, after a fit of force constants to given forces (10 atoms, 1,050 three-phonon q-points): 6.3 min on 16 vCPUs (AMD EPYC).", "Together these used 23 vCPU-hours."]}}